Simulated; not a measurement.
{"formula": "Ga0.867B0.133N", "space_group": "P6_3mc", "property": "random alloy", "of": {"alloy": "Ga1-xBxN", "x": 0.133}, "method": {"name": "r²SCAN on a special quasirandom cell of 120 atoms, at 0 K and without the entropy of mixing; the gap is HSE06's without spin–orbit coupling, self-consistent on one k-point, plus what a dense mesh adds in the end members, and with degenerate band edges averaged", "program": "The DFT code, and icet 4.0 for the arrangement", "known_error": "In our tests on 14 alloys of tetrahedral semiconductors, the gap (with spin–orbit coupling, where that was calculated) was on average 0.2 eV narrower than the measured one (mostly at low temperature)."}, "notes": ["The distances are means over each shared site's 4 nearest atoms.", "The formation energy is relative to α-Ga, α-rhombohedral B and N₂ molecules.", "Our list of phases has no other structure of this formula, so none was compared.", "Coordinates of k are in the reciprocal axes of the conventional cell."], "caution": "Some of these results are doubtful; see the notes after them.", "structure": {"cell": {"a": 3.111, "c": 5.051}, "sites": [[{"Ga": 0.867, "B": 0.133}, "2b", "1/3", "2/3", 0], ["N", "2b", "1/3", "2/3", 0.3764]], "relaxed_in": "r²SCAN", "starting_structure": "one between the relaxed GaN and BN, both begun in the structure of GaN, which is a calculated one from the Materials Project"}, "values": {"band_gap_eV": 3.22, "band_gap_with_spin_orbit_eV": 3.22, "gap_type": null, "bowing_at_this_x_eV": null, "end_members_gaps_in_this_structure_eV": {"GaN": 3.2, "BN": 6.53}, "mixing_energy_meV_per_atom": 111.6, "interaction_parameter_eV_per_shared_site": 1.931, "formation_energy_eV_per_atom": -0.628, "density_g_per_cm3": 5.95, "volume_Å3_per_atom": 10.58, "volume_above_vegards_law_percent": 0.8, "mean_nearest_neighbour_distances_Å": {"Ga–N": 1.94, "B–N": 1.69}}, "ground_state": {"method": "r²SCAN", "program": "dft", "energy_above_hull_meV_per_atom": 122}, "notes_on_the_results": {"notes": ["The valence top has only 19% of its weight near k = (0.12, 0, 0), unlike an end member's, so the gap counts as neither direct nor indirect. It may be narrower in a larger cell.", "The bowing has no value, since a band edge is unlike the end members'. Taken as they stand, the gaps would give 9.37 eV.", "That figure is of the gap from near k = (0.12, 0, 0) to Γ, which is 3.35 eV in GaN and 10.48 in BN.", "Among measured and predicted phases the hull is of GaN (P6_3mc) and BN (P6_3/mmc), and lies 10 meV per atom below the end members in this structure, from which the mixing energy is taken.", "The structure is the supercell's average, in GaN's symmetry, and the atoms lie up to 0.49 Å from its sites. A learned potential took the relaxation's first steps, and DFT finished it."]}, "run_times": {"this_property": ["r²SCAN single point, 6 runs (4 atoms): from 2 s (2,025 k-points) to 16 s (245 k-points, spin-polarised) on 4 vCPUs, summing to 38 s.", "r²SCAN relaxation, 2 runs (4 atoms): 5 s (486 k-points, 6 steps) and 16 s (245 k-points, 4 steps) on 4 vCPUs.", "r²SCAN relaxation (120 atoms, 2×2×2 k-mesh, 10 steps): 18 min on 16 vCPUs (Intel Xeon).", "r²SCAN single point with band energies, 7 runs (4 atoms): from 1 s (486 k-points, bands at 22 k-points) to 13 s (245 k-points, bands at 125 k-points) on 4 vCPUs, summing to 26 s.", "r²SCAN single point with band energies (120 atoms, 1 k-point, bands at 4 k-points): 86 s on 16 vCPUs (AMD EPYC).", "The learned potential PET-MAD, first guess at the structure, which DFT may not use (4 atoms): 9 s on 4 vCPUs (Intel Xeon).", "The learned potential PET-MAD, relaxations of the shaken end members, with the choice of their supercell (120 atoms): 45 s on 4 vCPUs (Intel Xeon).", "HSE06 single point with band energies, 4 runs (4 atoms, bands at 3 k-points): from 6 s (30 k-points) to 33 s (245 k-points) on 16 vCPUs, summing to 59 s.", "icet and the learned potential PET-MAD, search for a special quasirandom structure, and its relaxation to start DFT from (120 atoms): 51 s on 4 vCPUs (Intel Xeon).", "r²SCAN+SOC single point with band energies, 2 runs (4 atoms, 30 k-points, bands at 3 k-points): 3 to 8 s each on 4 vCPUs (AMD EPYC).", "HSE06 single point with unfolded bands (120 atoms, 1 k-point, bands at 2 k-points): 18 min on 16 vCPUs (Intel Xeon).", "Together these used 10 vCPU-hours.", "Its runs, timed or not, include those on its pure end members."]}}